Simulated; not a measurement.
{"formula": "Cu2HfTe2Se", "space_group": "C2/m", "property": "point defect", "of": {"defect": "Se vacancy"}, "method": {"name": "HSE06 supercell at one k-point, with the atoms held where r²SCAN left them after a search in PBEsol, and corrected for its size", "program": "VASP 6.6.1, with our DFT code for the band gap and the permittivities, and pydefect 0.10.1 for the correction", "known_error": "Seven anion vacancies' levels were 0.5 eV from measured ones on average."}, "notes": ["Charges from +2 to −2 were calculated, in a supercell of 48 atoms whose images lie 10.8 Å apart. There, at one mean-value k-point, away from Γ, VASP relaxed ten defect structures with PBEsol, and then, with r²SCAN, the best at each charge that the defect held. A relaxation stops, often at its first step in the second functional, once it is predicted to gain under 4 meV more in the first or 8 meV in the second, and that gain is counted. One that runs out of steps may have up to 50 meV left. The size correction (after Kumagai and Oba) uses a static permittivity of 11 to 20 by axis.", "The remaining notes are on the crystal's structure and ground state.", "r²SCAN puts Cu's and Ag's filled d levels too high, so such a compound's gap is typically 0.6 to 1.1 eV too narrow, and can close."], "caution": "Some of these results are doubtful; see the notes after them.", "values": {"host_band_gap_eV": 0.89}, "structure": {"cell": {"a": 19.885, "b": 4.021, "c": 7.238, "beta": 98.39}, "sites": [["Cu", "4i", 0.0451, 0, 0.1569], ["Cu", "4i", 0.287, 0, 0.5761], ["Hf", "4i", 0.3579, 0, 0.9488], ["Te", "4i", 0.2498, 0, 0.2166], ["Te", "4i", 0.419, 0, 0.6294], ["Se", "4i", 0.083, 0, 0.854]], "relaxed_in": "r²SCAN", "starting_structure": "a calculated one from the Open Quantum Materials Database"}, "ground_state": {"method": "r²SCAN", "program": "our DFT code", "energy_above_hull_meV_per_atom": 14, "magnetic_order": "none"}, "notes_on_the_results": {"notes": ["VASP then ran HSE06 on four of the defect's structures and on the perfect cell, with the atoms held. Those are the states that were stable in r²SCAN or might become so, and the hybrid hasn't tested any other charge. The valence-band top is the perfect cell's highest level, moved by r²SCAN's step from its k-point to the true top, and the gap of 0.9 eV is HSE06's by our DFT code. These values leave out spin–orbit coupling, which narrows the ground state's gap by 0.09 eV.", "A carrier is widely spread in the hybrid. In so small a cell its exchange with itself and the size correction then make its level too deep, so that isn't settled.", "As the Fermi level rises through the gap, the defect's charge seems to go from +2 to +1, then 0. (+2/+1) isn't settled, and came out 0.03 eV above the valence-band top and 0.86 eV below the conduction-band bottom. (+1/0) isn't settled, and came out 0.11 eV above the valence-band top and 0.78 eV below the conduction-band bottom. No negative state was found to be stable in the gap (though the crossing (0/−1) lies only 0.19 eV inside the conduction band).", "Counting from the valence-band top, the study from r²SCAN's energies, in the same gap, has no level in the gap.", "At a charge of +2, its 2 nearest Cu (at first 2.42 to 2.54 Å away) move about 0.3 Å outwards, and its 2 nearest Hf (at first 2.64 Å away) move about 0.35 Å outwards. At a charge of +1, with one unpaired electron and 60% of the atoms' spin on two Hf, one Cu and two Te, its 2 nearest Cu (at first 2.42 to 2.54 Å away) move by up to 0.3 Å inwards, and its 2 nearest Hf (at first 2.64 Å away) move about 0.15 Å outwards. At a charge of 0, its 2 nearest Cu (at first 2.42 to 2.54 Å away) move by 0.1 to 0.4 Å inwards, and its 2 nearest Hf (at first 2.64 Å away) move by under 0.05 Å on average.", "At a charge of +1 a carrier has a wide orbital, which in so small a cell gains up to 0.11 eV too much by exchange with itself, so it may be bound that much less.", "That near the valence-band top, and at so high a charge, (+2/+1) may not lie in the gap at all, given the error of the correction for the cell's size."]}, "run_times": {"this_property": ["Our DFT code, r²SCAN single point (12 atoms, 36 k-points): 14 s on 4 vCPUs (AMD EPYC).", "Our DFT code, HSE06 single point with band energies (12 atoms, 64 k-points, bands at 4 k-points): 6.8 min on 16 vCPUs (AMD EPYC).", "Our DFT code, HSE06 single point (12 atoms, 64 k-points): 3.2 min on 16 vCPUs (AMD EPYC).", "Our DFT code, r²SCAN single point with band energies (12 atoms, 80 k-points, bands at 4 k-points): 19 s on 4 vCPUs (AMD EPYC).", "Our DFT code, r²SCAN DFPT Γ-point phonons, permittivity and Born charges with their ground state (12 atoms, 135 k-points, 375-point k-mesh for the density and further k-points of its own for the field's response): 5.8 min on 16 vCPUs (AMD EPYC).", "pydefect, finite-size charge corrections, 15 runs: 2 to 4 s each on 4 vCPUs, summing to 42 s.", "Its runs, timed or not, include those on the perfect crystal, and the semilocal search for the defect's structures."]}}